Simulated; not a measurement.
{"formula": "RbTiBr3", "space_group": "P-1", "property": "electronic permittivity and Born charges", "method": {"name": "HSE06 perturbation theory, with the ions held, on the structure from r²SCAN+U+rVV10 (U = 1.4 eV on Ti), in its magnetic order", "program": "dft", "known_error": "In our tests of HSE06 on 15 magnetic insulators, beside four in which it gave no value or didn't finish, the electronic permittivity was typically 6% from the measured one, and no crystal's mean error was much over 10%, except in two compounds of Eu, whose values were 20 and 51% too high."}, "notes": ["The indices and the reflectance, at normal incidence, hold well below the gap and above the vibrations, and the polarisability is by Clausius and Mossotti's relation. A single permittivity is a mean over directions, and the single index and the reflectance follow from the mean electronic permittivity. The principal indices are listed lowest first, and the birefringence is their spread.", "Tensors have x along a and y in the plane of a and b, and a Born tensor is that of the atom at its site's listed position, with a row for each direction of the field. An element's sites are numbered in the structure's order.", "The structure's stability wasn't tested in HSE06.", "The remaining notes are on the crystal's structure and ground state.", "In our tests on five chlorides and bromides, the gap in r²SCAN with a U was up to 1.5 eV too narrow.", "r²SCAN+U+rVV10 can choose the wrong magnetic order, or give one to a crystal that really has none.", "With a U, an order of the d orbitals can distort a crystal far more than it really does."], "values": {"electronic_permittivity": 3.26, "refractive_index": 1.81, "principal_refractive_indices": [1.756, 1.761, 1.897], "birefringence": 0.14, "reflectance_below_the_gap": 0.082, "electronic_polarisability_Å3_per_formula_unit": 15.8, "electronic_permittivity_tensor": [[3.6, 0.01, 0.02], [0.01, 3.1, -0.01], [0.02, -0.01, 3.09]], "born_charges_e": [{"site": "Rb", "mean": 1.36, "tensor": [[1.27, -0.03, -0.03], [-0.05, 1.4, -0.01], [-0.05, -0.01, 1.4]]}, {"site": "Ti1", "mean": 1.72, "tensor": [[2.16, 0.13, 0.08], [0.08, 1.47, -0.02], [0.09, -0.02, 1.52]]}, {"site": "Ti2", "mean": 1.73, "tensor": [[2.18, 0.03, 0.15], [0.06, 1.53, 0.02], [0.11, 0.02, 1.46]]}, {"site": "Br1", "mean": -1.02, "tensor": [[-1.15, -0.02, -0.04], [-0.04, -0.67, 0.01], [0.01, 0.02, -1.25]]}, {"site": "Br2", "mean": -1.03, "tensor": [[-1.14, 0, -0.03], [-0.01, -1.11, 0.24], [-0.06, 0.24, -0.84]]}, {"site": "Br3", "mean": -1.02, "tensor": [[-1.15, -0.03, -0.02], [0.02, -1.12, -0.24], [0, -0.25, -0.81]]}]}, "structure": {"cell": {"a": 6.451, "b": 7.447, "c": 7.452, "alpha": 60.03, "beta": 84.05, "gamma": 85.25}, "sites": [["Rb", "2i", 0.2453, 0.3397, 0.3326], ["Ti", "1a", 0, 0, 0], ["Ti", "1d", 0.5, 0, 0], ["Br", "2i", 0.222, 0.8349, 0.3359], ["Br", "2i", 0.237, 0.3357, 0.8322], ["Br", "2i", 0.2905, 0.8312, 0.8318]], "relaxed_in": "r²SCAN+U+rVV10 (U = 1.4 eV on Ti)", "starting_structure": "a calculated one from the Materials Project"}, "ground_state": {"method": "r²SCAN+U+rVV10", "program": "dft", "energy_above_hull_meV_per_atom": 0, "magnetic_order": "antiferromagnetic"}, "notes_on_the_results": {"notes": ["The remaining notes are on the crystal's structure and ground state.", "The crystal's relaxation began in space group P6_3/mmc with 10 atoms in the primitive cell, and didn't keep that symmetry."]}, "run_times": {"this_property": ["HSE06 single point (20 atoms, 8 k-points, spin-polarised): 21 min on 16 vCPUs (AMD EPYC).", "HSE06 DFPT permittivity and Born charges with their ground state (20 atoms, 8 k-points, further k-points of its own for the field's response, spin-polarised): 10 min on 32 vCPUs (AMD EPYC).", "Together these used 11 vCPU-hours."]}}